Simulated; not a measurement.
{"formula": "PbTiTaO6", "space_group": "P-31c", "property": "relaxed structure and formation energy", "method": {"name": "r²SCAN", "program": "dft", "known_error": "On oxides and halides in our tests, it missed measured formation enthalpies by 0.07 eV per atom and volumes by 1% on average. Its competing phases and elements may have used any of our builds. Put on one zero, their energies agreed within 0.13 meV per atom in nine of ten, but about one magnetic run in fifty ended in another state."}, "notes": ["A learned potential took the relaxation's first steps, and DFT finished it. No distortion of lower symmetry was looked for, except any that an order of spins or orbitals brings, so the crystal may be unstable against one.", "The values with spin–orbit coupling rest on a further run, with no atom moved. All the others leave it out. In our tests on four compounds of Pb, formation energies lay 0.12 eV per atom below measured enthalpies on average without the coupling, and 0.03 below with it.", "The hull is built from a list of measured and predicted phases of these elements, in the same method. Most of those were relaxed by a learned potential and then loosely by DFT, which in a few left the potential's cell as it was.", "In our tests the cohesive energies of 22 transition metals missed by 0.4 eV per atom on average, and a compound carries its elements' errors in proportion.", "Without spin–orbit coupling, which lowers free atoms of Tl, Pb, Bi and Po, the cohesive energy is too high.", "The states at the Fermi level are averaged over about 0.1 eV.", "The formation energy is relative to fcc Pb, ω-Ti (lower in r²SCAN than its usual form), bcc Ta and O₂ molecules.", "Our list of phases has no other structure of this formula, so none was compared."], "structure": {"cell": {"a": 5.227, "c": 9.759}, "sites": [["Pb", "2b", 0, 0, 0], ["Ti", "2c", "1/3", "2/3", 0.25], ["Ta", "2d", "2/3", "1/3", 0.25], ["O", "12i", 0.0033, 0.3717, 0.1404]], "relaxed_in": "r²SCAN", "before_relaxation": {"source": "a calculated one from the Alexandria database", "space_group": "P-31c", "cell": {"a": 5.281, "c": 9.935}, "sites": [["Pb", "2b", 0, 0, 0], ["Ti", "2c", "1/3", "2/3", 0.25], ["Ta", "2d", "2/3", "1/3", 0.25], ["O", "12i", 0.0031, 0.3723, 0.1415]]}}, "values": {"formation_energy_eV_per_atom": -2.583, "energy_above_hull_meV_per_atom": 78, "cohesive_energy_eV_per_atom": 6.19, "band_gap_eV": 0.0, "states_at_fermi_level_per_eV_per_atom": 0.4, "unenhanced_sommerfeld_coefficient_mJ_per_K2_per_mol_of_atoms": 0.94, "density_g_per_cm3": 7.65, "volume_Å3_per_atom": 12.83, "magnetic_order": "none", "formation_energy_with_spin_orbit_eV_per_atom": -2.546, "band_gap_with_spin_orbit_eV": 0.0, "states_at_fermi_level_with_spin_orbit_per_eV_per_atom": 0.4, "dimensions_of_bonding": 3, "is_polar": false, "nearest_neighbours_Å": {"Ti–O": 1.96, "Ta–O": 1.98, "Pb–O": 2.37}, "neighbours": {"Pb": "6 O at 2.37 Å [PbO₆ octahedron]", "Ti": "6 O at 1.96 Å [TiO₆ octahedron, angles 81 to 94°]", "Ta": "6 O at 1.98 Å [TaO₆ octahedron, angles 79 to 94°]", "O": "1 Ti at 1.96 Å, 1 Ta at 1.98 Å (Ti–O–Ta 100°) and 1 Pb at 2.37 Å"}, "shortest_distances_of_other_pairs_Å": {"Ti–Ta": 3.02, "Pb–Ti": 3.88, "Pb–Ta": 3.88}, "lowest_mixture_of_other_formulas": [{"formula": "Pb3Ta4O13", "space_group": "Pmma", "share_of_atoms": 0.556, "formation_energy_eV_per_atom": -2.647, "structure_is_by_analogy": true}, {"formula": "TiO2", "space_group": "I4_1/amd", "share_of_atoms": 0.333, "formation_energy_eV_per_atom": -3.326, "structure_is_from": "the Materials Project"}, {"formula": "PbO2", "space_group": "P4_2/mnm", "share_of_atoms": 0.083, "formation_energy_eV_per_atom": -0.964, "structure_is_from": "the Materials Project"}, {"formula": "O2", "space_group": "C2/m", "share_of_atoms": 0.028, "formation_energy_eV_per_atom": -0.028, "structure_is_from": "the Materials Project"}], "energy_above_that_mixture_meV_per_atom": 78}, "notes_on_the_results": {"notes": ["Through its 6 O, Pb shares corners with 6 Ti and 6 Ta. Through its 6 O, Ti shares edges with 3 Ta, and corners with 6 Pb. Through its 6 O, Ta shares edges with 3 Ti, and corners with 6 Pb.", "The TiO₂ in the mixture lies 14 meV per atom below its usual form, which is in space group P4_2/mnm (COD 9001681).", "No lower state came from starting with parallel or opposed spins. The first, coarse run had moments, which died in the relaxation."]}, "run_times": {"relaxation_and_ground_state": ["The learned potential PET-MAD, first guess at the structure, which DFT may not use (18 atoms): 13 s on 4 vCPUs (AMD EPYC).", "r²SCAN single point, 9 runs (18 atoms): from 10 s (150 k-points, light settings) to 75 s (150 k-points, spin-polarised, light settings) on 4 vCPUs (Intel Xeon), summing to 4.8 min.", "r²SCAN single point, 7 runs: from 5 s (18 atoms, 500 k-points) to 89 s (36 atoms, 96 k-points, spin-polarised, light settings) on 16 vCPUs, summing to 5.2 min.", "r²SCAN relaxation, 2 runs (18 atoms, 196 k-points, spin-polarised, 6 steps): 9 to 20 s each on 16 vCPUs.", "r²SCAN single point with band energies (18 atoms, 256 k-points, bands at 144 k-points): 22 s on 16 vCPUs (Intel Xeon).", "r²SCAN single point with density of states (18 atoms, 108 k-points, 864-point k-mesh for the density of states): 6 s on 16 vCPUs (AMD EPYC).", "r²SCAN+SOC single point with density of states (18 atoms, 108 k-points, 864-point k-mesh for the density of states): 42 s on 16 vCPUs (Intel Xeon).", "Together these used 2.2 vCPU-hours."]}}